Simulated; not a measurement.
{"formula": "BaAg2SiSe4", "space_group": "I-42m", "property": "band gap", "method": {"name": "HSE06, without phonons or spin–orbit coupling, but for the values that name the coupling", "program": "dft", "known_error": "In our tests on 80 compounds of Cu or Ag, HSE06 missed the measured gap by 0.35 eV on average, and was usually too narrow."}, "notes": ["Coordinates of k are in the reciprocal axes of the conventional cell."], "values": {"band_gap_eV": 1.2, "gap_type": "indirect", "valence_top_at": "zone-boundary point k = (0, 0, 1)", "conduction_bottom_at": "Γ", "least_direct_gap_eV": 1.84, "least_direct_gap_at": "zone-boundary point k = (0, 0, 1)", "band_gap_with_spin_orbit_eV": 1.2}, "measured": ["Measured: band gap 1.83 eV (tetragonal)."], "structure": {"cell": {"a": 7.073, "c": 8.221}, "sites": [["Ag", "4d", 0, 0.5, 0.25], ["Ba", "2a", 0, 0, 0], ["Si", "2b", 0, 0, 0.5], ["Se", "8i", 0.1887, 0.1887, 0.3458]], "relaxed_in": "r²SCAN+rVV10", "starting_structure": "a calculated one from the Open Quantum Materials Database"}, "ground_state": {"method": "r²SCAN+rVV10", "program": "dft", "energy_above_hull_meV_per_atom": 0, "band_gap_eV": 0.67, "magnetic_order": "none"}, "notes_on_the_results": {"notes": ["Spin–orbit coupling doesn't change the gap in r²SCAN on this structure, and so is taken not to change HSE06's."]}, "run_times": {"this_property": ["HSE06 single point with band energies (8 atoms, 5×5×5 k-mesh, bands at 1 k-point): 77 s on 16 vCPUs (AMD EPYC).", "r²SCAN single point, 2 runs (8 atoms): 4 s (75 k-points) and 9 s (192 k-points) on 4 vCPUs (AMD EPYC).", "r²SCAN single point with band energies, 2 runs (8 atoms, 5×5×5 k-mesh): 8 s (bands at 6 k-points) and 19 s (bands at 66 k-points) on 4 vCPUs (AMD EPYC).", "r²SCAN+SOC single point with band energies (8 atoms, 72 k-points, with a search for the band edges): 1.7 min on 16 vCPUs (AMD EPYC).", "Together these used 50 vCPU-minutes.", "Of these, the runs added for a study of the band edges with spin–orbit coupling used 29 vCPU-minutes."]}}